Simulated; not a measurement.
{"formula": "KIO3", "space_group": "R3", "property": "refractive index and optical absorption", "method": {"name": "r²SCAN by independent particles, moved to HSE06's gap, without excitons, local fields, phonons or spin–orbit coupling", "program": "dft", "known_error": "In our tests on 54 crystals with direct gaps over 1.2 eV, it missed the refractive index measured below the gap by 3% on average, while Abbe numbers were about a quarter too high, and absorption near the edge was often only half the measured."}, "notes": ["Local fields, which are strong in a molecule or a molecular ion, would lower the index most along its bonds, and can halve the birefringence. If p, d or f levels of I form a band edge, spin–orbit coupling mixes them, which can shrink the spread between polarisations.", "Coordinates of k are in the reciprocal axes of the conventional cell.", "The remaining notes are on the crystal's structure and ground state.", "The gap in r²SCAN is typically 20 to 30% too narrow, by our tests.", "With spin–orbit coupling a gap in r²SCAN is usually too narrow, so it needn't be nearer the real one than the gap without."], "caution": "Some of these results are doubtful; see the notes after them.", "values": {"refractive_index_at_long_wavelengths": 1.86, "electronic_permittivity": 3.47, "refractive_index_at_589_nm": 1.91, "refractive_index_at_589_nm_by_polarisation": {"across c": 1.98, "along c": 1.78}, "birefringence_at_long_wavelengths": 0.169, "birefringence_at_589_nm": 0.193, "abbe_number": 23, "onset_of_direct_absorption_at_1_per_μm_eV": 4.13, "onset_above_band_gap_eV": 0.0, "onset_of_direct_absorption_at_10_per_μm_eV": 4.55, "direct_absorption_at_589_nm_per_μm": 0, "efficiency_of_an_ideal_solar_cell_0.5_μm_thick_by_direct_absorption_percent": 0.0}, "measured": ["Measured on KIO3 (triclinic, P1): refractive index 1.8317 (single crystal, at 589 nm, middle principal value, 298 K).", "Measured on KIO3 (monoclinic): refractive index 1.7 (single crystal, at 589 nm, least principal value).", "Measured on KIO3 (monoclinic): refractive index 1.828 (single crystal, at 589 nm, middle principal value).", "Measured on KIO3 (triclinic, P1): refractive index 1.832 (single crystal, at 500 nm, greatest principal value)."], "structure": {"cell": {"a": 12.571, "c": 7.798}, "sites": [["K", "3a", 0, 0, 0], ["K", "9b", 0.0098, 0.5204, 0.0014], ["I", "3a", 0, 0, 0.5081], ["I", "9b", 0.157, 0.334, 0.8366], ["O", "9b", 0.0364, 0.8944, 0.6172], ["O", "9b", 0.0484, 0.7749, 0.9861], ["O", "9b", 0.0839, 0.4157, 0.5743], ["O", "9b", 0.1844, 0.0585, 0.2701]], "relaxed_in": "r²SCAN", "starting_structure": "a calculated one from the Materials Project"}, "ground_state": {"method": "r²SCAN", "program": "dft", "energy_above_hull_meV_per_atom": 0, "magnetic_order": "none"}, "notes_on_the_results": {"notes": ["Every transition is moved up by 0.76 eV, which makes the least direct gap 4.13 eV, as in HSE06. That is also its band gap.", "The transition across r²SCAN's least direct gap, at the zone-boundary point k = (0, 1, 0.5), is allowed: its Kane energy 2|p|²/m is 4.39 eV, as a mean over polarisations (6.6 across c and 0.00 along c). That is summed over the 2 transitions within about 0.03 eV of the lowest.", "Some polarisation reaches 1 per μm at 4.13 eV, and at 4.50 eV all of them do, a spread of 0.37 eV. By axis, it is first reached at 4.13 eV across c and 4.50 eV along c.", "Up to 11 eV, the mean ε₂, smoothed, has peaks of 3.4 at 6.0 eV, 3.3 at 7.2 eV and 3.4 at 9.0 eV.", "Spin–orbit coupling, which is left out, narrows the least direct gap by 0.23 eV, and may move the onsets by as much.", "The onsets share the error of HSE06's gap. In our tests on crystals other than halides to which it gave 4 to 6 eV, HSE06 missed 14 measured band gaps by 0.4 eV on average, nearly always too narrow, and 28 edges of absorption by as much, either way."]}, "run_times": {"this_property": ["HSE06 single point with band energies (20 atoms, 3×3×3 k-mesh, bands at 3 k-points): 41 s on 16 vCPUs (AMD EPYC).", "r²SCAN single point with independent-particle optics, 2 runs (20 atoms, 4×4×4 k-mesh): 41 s (1 k-point for the optics, 35 empty bands) and 15 min (71 empty bands) on 4 vCPUs (AMD EPYC).", "Together these used 74 vCPU-minutes."]}}